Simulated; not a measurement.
{"formula": "Li4Mn3Fe(BO3)4", "space_group": "P1", "property": "band gap", "method": {"name": "HSE06, without phonons or spin–orbit coupling", "program": "dft", "known_error": "In our tests on 44 magnetic insulators of 3d metals, HSE06 missed the measured gap, mostly an edge of absorption, by 0.7 eV on average, and was usually too wide."}, "notes": ["Whether the gap is direct is judged in the zone of the magnetic cell, which is twice as large as the crystal's primitive cell and folds its bands.", "Excitations within a partly filled d shell can absorb light far below this gap.", "The remaining notes are on the crystal's structure and ground state.", "r²SCAN+U can choose the wrong magnetic order, or give one to a crystal that really has none."], "caution": "The crystal's structure or ground state is in some doubt; see the notes after the results.", "values": {"band_gap_eV": 3.88, "gap_type": "direct", "least_direct_gap_eV": 3.88, "sizes_of_the_largest_moments_within_atomic_spheres_μB": {"Mn": 4.14, "Fe": 3.37}}, "structure": {"cell": {"a": 5.164, "b": 5.181, "c": 10.282, "alpha": 90.78, "beta": 90.65, "gamma": 119.78}, "sites": [["Li", "1a", 0, 0, 0], ["Li", "1a", 0.0144, 0.9914, 0.4994], ["Li", "1a", 0.6736, 0.6862, 0.7478], ["Li", "1a", 0.6961, 0.66, 0.2489], ["Mn", "1a", 0.3443, 0.6652, 0.0327], ["Mn", "1a", 0.3473, 0.0139, 0.7825], ["Mn", "1a", 0.6824, 0.3347, 0.5308], ["Fe", "1a", 0.0333, 0.3321, 0.2829], ["B", "1a", 0.0089, 0.339, 0.7899], ["B", "1a", 0.3494, 0.6724, 0.5387], ["B", "1a", 0.3502, 0.9983, 0.2895], ["B", "1a", 0.6831, 0.333, 0.0422], ["O", "1a", 0.0732, 0.9739, 0.3042], ["O", "1a", 0.1072, 0.4059, 0.4971], ["O", "1a", 0.2831, 0.5892, 0.8193], ["O", "1a", 0.3126, 0.9148, 0.5688], ["O", "1a", 0.3711, 0.7526, 0.2514], ["O", "1a", 0.4167, 0.0912, -0.0006], ["O", "1a", 0.6052, 0.2683, 0.3166], ["O", "1a", 0.6261, 0.6998, 0.554], ["O", "1a", 0.71, 0.6092, 0.0568], ["O", "1a", 0.7719, 0.3727, 0.7483], ["O", "1a", 0.9269, 0.2979, 0.0721], ["O", "1a", 0.9757, 0.0615, 0.8055]], "relaxed_in": "r²SCAN+U (U = 1.7 eV on Mn and 2.5 eV on Fe)", "starting_structure": "a calculated one from the Materials Project"}, "ground_state": {"method": "r²SCAN+U", "program": "dft", "energy_above_hull_meV_per_atom": 3, "band_gap_eV": 3.29, "magnetic_order": "antiferromagnetic"}, "notes_on_the_results": {"notes": ["The remaining notes are on the crystal's structure and ground state.", "The lowest calculated mixture of competing phases rests on the fitted energy of Fe, with which that metal's compounds are usually off by 0.1 eV for each of its atoms, and seldom by over 0.3. Alloys and other metal-rich compounds of Fe are left out in r²SCAN+U, and one of them might lower the mixture."]}, "run_times": {"this_property": ["HSE06 single point with band energies (48 atoms, 12 k-points, bands at 5 k-points, spin-polarised): 92 s on 16 vCPUs (AMD EPYC)."]}}